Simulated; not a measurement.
{"formula": "Ca2Al2SiO7", "space_group": "P2_1", "property": "phonon spectrum", "method": {"name": "harmonic phonons by finite displacements in r²SCAN", "program": "The DFT code for the forces and phonopy 4.13 for the interpolation, with our own scripts for the force constants and sums", "known_error": "In our tests of r²SCAN on insulators without moments, the highest optical frequency at Γ, without any longitudinal shift, was typically 1.3% from the measured one (91 crystals) and the entropy at 298 K 1.2% (62), with nine in ten within about 6 and 4%, but one soft polar mode was 30% too low."}, "notes": ["The force constants are from frozen waves at 8 distinct wavevectors, on a superlattice that is at least 10 Å across.", "The LO–TO splitting is from Born charges and ε∞ found by perturbation theory with r²SCAN.", "The optical frequencies at Γ are without the shift of the longitudinal modes.", "The sums over the modes are given whether or not the crystal survives to each temperature, and leave out anharmonicity and thermal expansion.", "An instability between the calculated wavevectors could be missed, as could a weak one to a uniform strain.", "The Debye temperature is that of a Debye spectrum with the same mean frequency, and can lie far from the usual one, which rests on the sound waves.", "The dispersion's lines are in the reciprocal axes of the conventional cell, and run from Γ up to the wave that doubles the primitive cell. A point with * is interpolated, which is least sure for the lowest branches, and can make a real mode imaginary. At ζ = 0 the longitudinal modes have their shift for that direction.", "Wavevectors q are in the reciprocal axes of the conventional cell.", "The remaining notes are on the crystal's structure and ground state.", "The gap in r²SCAN is typically 20 to 30% too narrow, by our tests."], "caution": "The crystal's structure or ground state is in some doubt; see the notes after the results.", "structure": {"cell": {"a": 5.044, "b": 7.674, "c": 7.698, "beta": 90.76}, "sites": [["Ca", "2a", 0.0042, 0, 0.3974], ["Ca", "2a", 0.0213, 0.32, 0.0721], ["Al", "2a", 0.4626, 0.5251, 0.8938], ["Al", "2a", 0.4982, 0.6662, 0.256], ["Si", "2a", 0.4472, 0.8114, 0.6068], ["O", "2a", 0.1978, 0.0247, 0.1119], ["O", "2a", 0.236, 0.3097, 0.3968], ["O", "2a", 0.2996, 0.7491, 0.425], ["O", "2a", 0.3023, 0.3338, 0.8216], ["O", "2a", 0.3077, 0.5741, 0.0902], ["O", "2a", 0.3105, 0.0008, 0.6441], ["O", "2a", 0.3204, 0.6832, 0.7535]], "relaxed_in": "r²SCAN", "starting_structure": "a calculated one from the Alexandria database"}, "values": {"has_imaginary_modes": false, "highest_frequency_cm-1": 1060, "optical_frequencies_at_gamma_cm-1": [82, 87, 101, 103, 146, 159, 162, 176, 178, 185, 190, 195, 202, 215, 217, 227, 228, 235, 243, 248, 250, 264, 265, 271, 273, 279, 283, 290, 295, 311, 314, 330, 352, 358, 371, 392, 393, 420, 425, 450, 451, 469, 495, 519, 524, 576, 611, 626, 628, 657, 662, 672, 696, 697, 719, 800, 809, 816, 818, 852, 861, 893, 916, 919, 957, 970, 974, 1012, 1014], "highest_longitudinal_frequency_at_gamma_cm-1": 1060, "frequencies_at_zone_boundary_cm-1": {"q = (0, 1/2, 0)": [49, 49, 92, 92, 109, 109, 145, 145, 152, 152, 159, 159, 187, 187, 204, 204, 214, 214, 231, 231, 242, 242, 248, 248, 262, 262, 271, 271, 295, 295, 303, 303, 315, 315, 332, 332, 350, 350, 397, 397, 436, 436, 454, 454, 498, 498, 524, 524, 599, 599, 627, 627, 666, 666, 684, 684, 706, 706, 804, 804, 830, 830, 860, 860, 916, 916, 939, 939, 992, 992, 1017, 1017], "q = (0, 0, 1/2)": [54, 57, 92, 94, 101, 106, 134, 145, 152, 152, 156, 175, 184, 188, 200, 201, 219, 221, 229, 234, 238, 243, 249, 251, 260, 261, 268, 283, 293, 294, 299, 303, 308, 320, 326, 338, 342, 355, 387, 404, 432, 433, 460, 469, 485, 500, 523, 524, 593, 606, 627, 628, 665, 669, 678, 688, 702, 708, 800, 808, 817, 835, 858, 888, 901, 922, 926, 962, 976, 989, 1013, 1024], "q = (1/2, 0, 0)": [75, 87, 100, 110, 126, 131, 133, 134, 144, 151, 158, 159, 165, 169, 177, 181, 188, 205, 209, 221, 223, 239, 248, 250, 258, 260, 264, 269, 269, 288, 296, 310, 316, 326, 330, 343, 352, 362, 389, 394, 429, 429, 451, 454, 480, 498, 520, 524, 572, 613, 621, 635, 644, 669, 683, 692, 695, 724, 815, 815, 832, 851, 854, 873, 898, 919, 927, 950, 974, 974, 1016, 1059], "q = (1/2, 1/2, 1/2)": [75, 75, 94, 94, 127, 127, 133, 133, 162, 162, 173, 173, 185, 185, 196, 196, 199, 199, 208, 208, 231, 231, 237, 237, 251, 251, 258, 258, 284, 284, 301, 301, 310, 310, 326, 326, 350, 350, 413, 413, 432, 432, 458, 458, 486, 486, 509, 509, 580, 580, 624, 624, 680, 680, 687, 687, 710, 710, 815, 815, 850, 850, 857, 857, 917, 917, 940, 940, 976, 976, 1027, 1027], "q = (0, 1/2, 1/2)": [78, 78, 109, 109, 113, 113, 122, 122, 141, 141, 155, 155, 172, 172, 200, 200, 220, 220, 231, 231, 245, 245, 260, 260, 267, 267, 279, 279, 284, 284, 301, 301, 320, 320, 327, 327, 338, 338, 411, 411, 436, 436, 462, 462, 484, 484, 520, 520, 594, 594, 624, 624, 670, 670, 691, 691, 708, 708, 802, 802, 820, 820, 871, 871, 924, 924, 934, 934, 990, 990, 1014, 1014], "q = (1/2, 0, 1/2)": [85, 100, 103, 110, 119, 126, 139, 140, 148, 151, 157, 162, 178, 180, 184, 189, 198, 199, 216, 219, 220, 234, 240, 247, 249, 264, 271, 275, 275, 285, 290, 294, 303, 306, 333, 342, 351, 355, 387, 398, 424, 432, 467, 473, 483, 488, 508, 513, 589, 602, 626, 627, 657, 663, 686, 689, 703, 719, 815, 823, 834, 847, 859, 871, 905, 921, 931, 948, 974, 975, 1018, 1043], "q = (1/2, 1/2, 0)": [95, 95, 103, 103, 127, 127, 141, 141, 150, 150, 158, 158, 180, 180, 185, 185, 198, 198, 213, 213, 227, 227, 238, 238, 259, 259, 275, 275, 285, 285, 289, 289, 309, 309, 339, 339, 346, 346, 396, 396, 429, 429, 460, 460, 496, 496, 509, 509, 596, 596, 624, 624, 662, 662, 692, 692, 705, 705, 820, 820, 846, 846, 856, 856, 912, 912, 941, 941, 976, 976, 1032, 1032]}, "dispersion_cm-1": {"(ζ, 0, 0)": {"ζ = 0": [0, 0, 0, 82, 87, 101, 104, 146, 159, 162, 176, 178, 190, 191, 195, 202, 216, 217, 227, 228, 240, 243, 248, 258, 265, 270, 271, 273, 279, 290, 295, 297, 314, 324, 351, 352, 358, 385, 393, 393, 420, 425, 450, 451, 469, 495, 519, 525, 576, 611, 628, 632, 659, 662, 672, 697, 700, 729, 800, 816, 818, 847, 852, 862, 893, 919, 925, 964, 970, 981, 1012, 1059], "ζ = 1/4*": [50, 58, 78, 105, 111, 115, 122, 142, 148, 155, 165, 171, 177, 182, 186, 200, 201, 208, 215, 217, 227, 233, 243, 255, 259, 262, 269, 271, 282, 293, 297, 308, 317, 325, 342, 350, 355, 369, 390, 394, 425, 427, 450, 452, 473, 498, 519, 524, 574, 612, 625, 632, 652, 668, 676, 694, 698, 726, 813, 816, 821, 848, 859, 863, 895, 922, 925, 957, 973, 978, 1013, 1058], "ζ = 1/2": [75, 87, 100, 110, 126, 131, 133, 134, 144, 151, 158, 159, 165, 169, 177, 181, 188, 205, 209, 221, 223, 239, 248, 250, 258, 260, 264, 269, 269, 288, 296, 310, 316, 326, 330, 343, 352, 362, 389, 394, 429, 429, 451, 454, 480, 498, 520, 524, 572, 613, 621, 635, 644, 669, 683, 692, 695, 724, 815, 815, 832, 851, 854, 873, 898, 919, 927, 950, 974, 974, 1016, 1059]}, "(0, ζ, 0)": {"ζ = 0": [0, 0, 0, 82, 87, 101, 103, 159, 162, 169, 176, 183, 185, 195, 199, 202, 215, 217, 227, 229, 235, 243, 250, 250, 264, 265, 273, 279, 283, 289, 295, 302, 311, 317, 330, 356, 357, 371, 392, 410, 425, 446, 451, 453, 495, 496, 524, 525, 576, 613, 626, 629, 657, 665, 672, 696, 698, 719, 801, 809, 818, 843, 858, 861, 904, 916, 940, 957, 974, 999, 1014, 1023], "ζ = 1/4*": [32, 53, 73, 73, 89, 103, 125, 152, 157, 162, 174, 176, 182, 187, 193, 210, 212, 219, 227, 234, 238, 246, 247, 257, 257, 269, 273, 276, 285, 287, 293, 305, 307, 326, 332, 337, 361, 363, 396, 398, 422, 445, 454, 459, 494, 498, 523, 526, 585, 608, 625, 631, 658, 670, 678, 693, 695, 717, 802, 807, 822, 838, 859, 861, 909, 917, 939, 948, 982, 997, 1015, 1021], "ζ = 1/2": [49, 49, 92, 92, 109, 109, 145, 145, 152, 152, 159, 159, 187, 187, 204, 204, 214, 214, 231, 231, 242, 242, 248, 248, 262, 262, 271, 271, 295, 295, 303, 303, 315, 315, 332, 332, 350, 350, 397, 397, 436, 436, 454, 454, 498, 498, 524, 524, 599, 599, 627, 627, 666, 666, 684, 684, 706, 706, 804, 804, 830, 830, 860, 860, 916, 916, 939, 939, 992, 992, 1017, 1017]}, "(0, 0, ζ)": {"ζ = 0": [0, 0, 0, 85, 87, 101, 105, 146, 162, 170, 178, 185, 190, 195, 196, 202, 216, 217, 227, 228, 236, 243, 248, 256, 264, 265, 271, 279, 282, 290, 295, 296, 312, 314, 331, 352, 359, 371, 393, 412, 420, 445, 450, 469, 483, 497, 519, 530, 578, 611, 627, 628, 660, 662, 672, 697, 697, 719, 800, 809, 816, 838, 852, 893, 898, 919, 925, 970, 971, 989, 1012, 1027], "ζ = 1/4*": [37, 53, 70, 78, 94, 97, 128, 144, 148, 165, 169, 178, 184, 190, 200, 206, 214, 221, 229, 234, 236, 243, 248, 252, 261, 265, 275, 278, 286, 290, 296, 302, 306, 321, 332, 336, 358, 364, 389, 404, 424, 437, 461, 471, 484, 496, 522, 526, 585, 609, 621, 633, 661, 669, 674, 693, 696, 716, 800, 809, 817, 837, 855, 890, 899, 922, 924, 965, 974, 989, 1012, 1026], "ζ = 1/2": [54, 57, 92, 94, 101, 106, 134, 145, 152, 152, 156, 175, 184, 188, 200, 201, 219, 221, 229, 234, 238, 243, 249, 251, 260, 261, 268, 283, 293, 294, 299, 303, 308, 320, 326, 338, 342, 355, 387, 404, 432, 433, 460, 469, 485, 500, 523, 524, 593, 606, 627, 628, 665, 669, 678, 688, 702, 708, 800, 808, 817, 835, 858, 888, 901, 922, 926, 962, 976, 989, 1013, 1024]}}, "density_of_states": {"bin_width_cm-1": 100, "percent_of_modes": [5, 18, 21, 11, 9, 5, 10, 2, 9, 8, 3]}, "mean_frequency_cm-1": 447, "mean_frequency_by_element_cm-1": {"Ca": 194, "Al": 491, "Si": 597, "O": 485}, "debye_temperature_of_the_mean_frequency_K": 857, "widest_gap_cm-1": 71, "branch_groups": [{"branches": 46, "range_cm-1": [0, 501], "kinetic_energy_percent": {"O": 54, "Ca": 26, "Al": 14}}, {"branches": 2, "range_cm-1": [508, 530], "kinetic_energy_percent": {"O": 83, "Si": 10}}, {"branches": 4, "range_cm-1": [572, 636], "kinetic_energy_percent": {"O": 73, "Al": 17}}, {"branches": 6, "range_cm-1": [644, 729], "kinetic_energy_percent": {"O": 48, "Al": 42}}, {"branches": 14, "range_cm-1": [800, 1060], "kinetic_energy_percent": {"O": 69, "Si": 16, "Al": 15}}], "zero_point_energy_meV_per_atom": 83.1, "vibrational_free_energy_meV_per_atom": {"50 K": 83, "100 K": 82, "200 K": 74, "298 K": 60, "600 K": -15, "1000 K": -168}, "vibrational_entropy_J_per_K_mol_atoms": {"50 K": 0.9, "100 K": 3.8, "200 K": 10.6, "298 K": 16.6, "600 K": 30.5, "1000 K": 42.3}, "isochoric_heat_capacity_J_per_K_mol_atoms": {"50 K": 2.2, "100 K": 6.7, "200 K": 13.2, "298 K": 17.0, "600 K": 22.1, "1000 K": 23.8}, "isochoric_specific_heat_at_298_K_J_per_g_K": 0.746, "mean_on_site_force_constant_N_per_m": {"Ca": 108, "Al": 484, "Si": 768, "O": 296}, "rms_displacement_along_one_axis_at_298_K_Å": {"Ca": 0.097, "Al": 0.071, "Si": 0.068, "O": 0.094}, "rms_displacement_along_one_axis_at_0_K_Å": {"Ca": 0.052, "Al": 0.044, "Si": 0.042, "O": 0.058}, "rms_displacement_by_axis_at_298_K_Å": {"Ca": {"a": 0.086, "b": 0.1, "c": 0.103}, "Al": {"a": 0.073, "b": 0.07, "c": 0.068}, "Si": {"a": 0.068, "b": 0.068, "c": 0.07}, "O": {"a": 0.084, "b": 0.099, "c": 0.099}}}, "measured": ["Measured on Ca2Al2SiO7 (P-421m): heat capacity 49.09 cal/(mol K) (298 K).", "Measured on Ca2Al2SiO7 (P-421m): standard entropy 198.3 J/(mol K) (298 K).", "Measured on Ca2Al2SiO7 (gehlenite, P-421m): standard entropy 47.4 cal/(mol K), or 16.5 J/(K·mol of atoms) (298 K)."], "ground_state": {"method": "r²SCAN", "program": "dft", "energy_above_hull_meV_per_atom": 0, "magnetic_order": "none"}, "notes_on_the_results": {"notes": ["The zone's boundary is listed only where a wave doubles the cell. The softest mode there has 48% of its kinetic energy on O, 37% on Ca and 11% on Al. O moves furthest.", "The remaining notes are on the crystal's structure and ground state.", "Learned potentials relaxed some other structures of this formula and put them higher, and DFT didn't calculate them, so one may still be lower."]}, "run_times": {"this_property": ["r²SCAN single point (24 atoms, 48 k-points): 24 s on 4 vCPUs (AMD EPYC).", "r²SCAN single point, 324 runs: from 8 s (24 atoms, 48 k-points) to 23 s (48 atoms, 24 k-points) on 16 vCPUs, summing to 88 min.", "r²SCAN DFPT permittivity and Born charges with their ground state (24 atoms, 45 k-points, further k-points of its own for the field's response): 17 s on 16 vCPUs (AMD EPYC).", "phonopy, phonon spectrum and thermal properties from given force constants (24 atoms): 7 s on 4 vCPUs (AMD EPYC).", "phonopy, phonon density of states from given force constants (24 atoms): 3 s on 4 vCPUs (AMD EPYC).", "phonopy, phonon dispersion from given force constants (24 atoms): 2 s on 4 vCPUs (AMD EPYC).", "Together these used 24 vCPU-hours."]}}